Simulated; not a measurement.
{"formula": "AgPt2O6", "space_group": "P-31m", "property": "altermagnetism and spin splitting", "method": {"name": "r²SCAN", "program": "dft", "known_error": "Its classing of a given order agreed with a second analysis for all 137 antiferromagnets in our tests, so it is as sure as the calculated order and structure."}, "notes": ["These values belong to the calculated collinear order, which may well not be the real one, and another order would have others.", "In the calculated order, spins are opposed in all of the Ag–Ag pairs at 4.50 Å and in none at 5.22 Å. The real crystal's pattern can be another.", "The values leave out spin–orbit coupling.", "The remaining notes are on the crystal's structure and ground state.", "Without a U, r²SCAN can turn an insulating oxide or halide with moments into a metal.", "r²SCAN can give a metal moments that are too large, or that the real one lacks, and can choose the wrong order."], "values": {"is_altermagnet": false, "largest_spin_moment_within_a_sphere_μB": 0.22}, "structure": {"cell": {"a": 5.216, "c": 4.495}, "sites": [["Ag", "1a", 0, 0, 0], ["Pt", "2d", "1/3", "2/3", 0.5], ["O", "6k", 0.367, 0, 0.2613]], "relaxed_in": "r²SCAN", "starting_structure": "a calculated one from the Alexandria database"}, "ground_state": {"method": "r²SCAN", "program": "dft", "energy_above_hull_meV_per_atom": 107, "magnetic_order": "antiferromagnetic"}, "notes_on_the_results": {"notes": ["It isn't an altermagnet, since a translation takes one spin's atoms to the other's, which makes the two spins' bands the same at every k-point. None of the orders that were searched is one."]}}